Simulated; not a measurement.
{"film": "amorphous In₂O₃", "defect": "one added H", "method": "Plane-wave PAW DFT in VASP 6.6.1, with the potentials In_d, Ga_d_GW, Zn, O and H, at 450 eV, in a periodic amorphous cell of about 72 metal atoms, made self-consistent at the one k-point (¼, ¼, ¼). Each run begins with a rough one in PBEsol, which in a charged cell gives a BRMIX warning, as it starts from neutral atoms. Every run is a single point at a structure that r²SCAN relaxed in our DFT code, in a cell that a learned potential had quenched. A defect's structure is a minimum from a search about one site. It needn't be the lowest there, nor its charge the stable one. The cell has one defect for about 100 O, and a uniform background cancels any charge. Its O are matched to the perfect film's by the least movement, which also names any vacant site, and a distance from the defect is from the nearest of that site and its H. r²SCAN and LAK are meta-GGAs, and HSE06 is a screened hybrid. A quadrupole coupling, as NMR sees it, is C_Q = eQV_zz/h, where V_zz is the largest principal value in size of the electric field gradient at the nucleus, with the atoms at rest and no spin. η is that tensor's asymmetry, from 0 to 1, and near 1 the sign of C_Q means little. Q is 2.85783 for ²H, −25.58 for ¹⁷O, 772 for ¹¹⁵In, 107 for ⁷¹Ga and 122 for ⁶⁷Zn, in mb (Pyykkö, Mol. Phys. 116, 1328, 2018), the last good to 8%. The cores are frozen, so their polarisation is left out. The atoms described are any H, any hydroxyl's O, the nearest metal to any H on metal and, where electrons are trapped, the nearby metal or pair of metals whose spheres gain most s electrons in r²SCAN. Beside an H, those must also match the metals that hold the electrons in our DFT code. If that leaves no O or no metal, the most changed one is added, which is that within 4 Å whose 1s level the defect moves most, up or down. In, Ga and Zn count as bonded to O within 2.65, 2.35 and 2.5 Å, and to H within 2.45, 2.2 and 2.25, and H to O within 1.3.", "film's_making": "The film is modelled by 7 cubic, periodic and stoichiometric cells of 180 atoms, with no surface and no hydrogen of their own. A learned potential cooled each from a melt, at 30 K/ps from 1,900 to 700 K, at no pressure. Most compositions were cooled more slowly, but those like this one then tend to crystallise. 5 more of this film's cells were dropped for beginning to crystallise. r²SCAN relaxed the cells to zero pressure, though a cube keeps a shear stress of about 1 GPa, and aged them: it put a vacancy (neutral, and +2) or a proton at each O, or a hydride beside each metal atom, relaxed, undid that and relaxed again, and kept any form that was over 0.04 eV lower with no O–O or metal–metal bond. A wider search can still find lower ones. A sputtered or ALD film isn't made so, and its structure may differ.", "known_errors": "Against PySCF's r²SCAN with all electrons in 11 small molecules, the gradients at In, Ga and Zn were on average 10 to 12% too small with the usual potentials, and 2 to 4% with semicore ones, which free the next s and p shells. With either they were about 4% too small at O, and 3% too large at H. In four cells of amorphous InGaZnO₄, semicore potentials raised In's by 10%, Ga's by 9% and Zn's by 4%. No value here is corrected for that. In five defects' cells with the usual potentials, a cutoff of 600 eV or four k-points moved an element's in r²SCAN by under 1% on average. No larger cell was tried, and no second code has repeated a film.", "lab_check": "Against seven measured couplings of Zn, Ga and O in crystalline oxides and hydroxides, r²SCAN's median miss was 20%, which misses our bar of 15%, LAK's 20% and HSE06's 18%. r²SCAN's were 20 to 26% too small at three Ga, 43% at the one Zn, and up to 17% too large at three O. With semicore potentials, which we tried afterwards, its median miss was 18%. We found none at In or H, or in a film.", "series": "Quadrupole couplings: added H atoms in amorphous In₂O₃", "cell": {"name": "cell 5, site 128", "atoms_with_no_defect": "In72 O108", "side_Å": 13.43, "film's_density_g/cm³": 6.77}, "charge": "−1", "hydrogen_is": "a hydroxyl", "atoms_within_4_Å_of_the_defect_or_described_below,_by_their_numbers_in_this_cell,_xyz_in_Å": "H 180: 0.00 0.00 0.00; O 78: -0.29 0.99 0.02; O 160: 0.81 -1.33 0.10; In 42: 1.80 1.62 0.63; In 8: -0.89 -2.24 0.97; O 144: -1.76 -0.37 1.92; In 4: -1.36 1.71 -1.75; In 58: -1.83 1.71 1.53; O 145: 1.75 0.49 2.39; O 177: 2.76 0.89 -1.12; O 126: -2.14 -0.05 -2.46; In 6: 2.32 -1.53 1.81; O 128: 0.45 -2.02 2.75; In 34: 1.26 -2.94 -1.27; O 95: 0.39 2.73 -2.14; O 79: 0.78 -1.74 -3.01; O 150: -2.82 -2.20 0.19; In 16: -0.23 -0.21 3.57; In 70: 1.72 1.27 -2.97; O 86: -2.67 2.52 -0.29; O 100: -0.61 -3.71 -0.67; In 2: 0.94 4.04 -0.53", "about_this_form": ["A wider search in r²SCAN has since found a lower form at this site and charge.", "In r²SCAN this form's highest filled level lies over the conduction edge or within 0.3 eV of it, so in a larger cell the band may take its electrons.", "Its H is bonded as at charge +1, and metals nearby trap the two further electrons. Except in Ga-rich films with no In, such forms nearly always lie over their site's form at +1 in HSE06, even with the Fermi level at the conduction edge."], "nuclei": [{"nucleus": "²H of atom 180", "is": "a hydroxyl's H", "neighbours_(and_how_many_O_each_metal_has)": "nearest O at 1.028 and 1.56 Å; its O has In at 2.20 Å (5 O), In at 2.27 Å (4 O), In at 2.27 Å (6 O)", "C_Q_MHz": {"r²SCAN": 0.144, "LAK": 0.14, "HSE06": 0.144}, "η": {"r²SCAN": 0.05, "LAK": 0.05, "HSE06": 0.05}}, {"nucleus": "¹⁷O of atom 78", "is": "a hydroxyl's O", "neighbours_(and_how_many_O_each_metal_has)": "In at 2.20 Å (5 O), In at 2.27 Å (4 O), In at 2.27 Å (6 O); H at 1.028 Å", "from_the_defect_Å": 1.03, "in_the_perfect_film": "In at 2.07 Å (5 O), In at 2.15 Å (5 O), In at 2.21 Å (6 O), In at 2.30 Å (6 O)", "moved_from_there_Å": 1.87, "in_the_perfect_film_in_r²SCAN": {"C_Q_MHz": 2.52, "η": 0.22}, "C_Q_MHz": {"r²SCAN": -3.81, "LAK": -4.08, "HSE06": -3.88}, "η": {"r²SCAN": 0.84, "LAK": 0.73, "HSE06": 0.8}}, {"nucleus": "¹¹⁵In of atom 2", "is": "a metal with a share of the trapped electrons", "neighbours": "O at 2.08, 2.09, 2.15 and 2.47 Å; nearest metal In at 2.82 Å", "from_the_defect_Å": 4.18, "in_the_perfect_film": "O at 2.06, 2.08, 2.15, 2.25 and 2.30 Å; nearest metal In at 3.13 Å", "moved_from_there_Å": 0.18, "s_electrons_gained_in_r²SCAN": 0.12, "in_the_perfect_film_in_r²SCAN": {"C_Q_MHz": 203, "η": 0.58}, "C_Q_MHz": {"r²SCAN": 178, "LAK": 184, "HSE06": 187}, "η": {"r²SCAN": 0.76, "LAK": 0.9, "HSE06": 0.84}}, {"nucleus": "¹¹⁵In of atom 42", "is": "a metal with a share of the trapped electrons", "neighbours": "O at 2.09, 2.13, 2.27 and 2.29 Å; nearest metal In at 2.82 Å", "from_the_defect_Å": 2.5, "in_the_perfect_film": "O at 2.07, 2.10, 2.10, 2.14 and 2.38 Å; nearest metal In at 3.09 Å", "moved_from_there_Å": 0.9, "s_electrons_gained_in_r²SCAN": 0.1, "in_the_perfect_film_in_r²SCAN": {"C_Q_MHz": 286, "η": 0.8}, "C_Q_MHz": {"r²SCAN": 145, "LAK": 158, "HSE06": 158}, "η": {"r²SCAN": 0.82, "LAK": 0.65, "HSE06": 0.69}}], "other_atoms_within_4_Å": {"columns": "the atom (and its neighbours), its distance from the defect in Å, C_Q in MHz in the perfect film in r²SCAN, the same here in r²SCAN, LAK and HSE06, and η here in r²SCAN", "rows": ["O 160 (In3, was In4) 1.56 -3.54 2.16 1.99 2.28 0.43", "In 8 (6 O) 2.60 -189 -207 -204 -217 0.67", "O 144 (In4) 2.63 3.56 4.16 3.87 4.40 0.19", "In 4 (5 O, was 4 O) 2.80 253 -186 -185 -198 0.18", "In 58 (6 O) 2.94 243 189 187 199 0.99", "O 145 (In4) 3.00 -2.51 -2.35 -2.17 -2.41 0.50", "O 177 (In3, was In4) 3.11 1.83 3.25 2.98 3.49 0.77", "O 126 (In3) 3.26 4.92 5.01 4.67 5.20 0.18", "In 6 (6 O) 3.31 218 206 204 217 0.92", "O 128 (In4) 3.44 -0.82 1.32 1.19 1.41 0.36", "In 34 (6 O) 3.45 -349 -225 -223 -238 0.35", "O 95 (In3, was In4) 3.49 3.55 4.59 4.32 4.94 0.10", "O 79 (In3, was In4) 3.56 -1.31 3.58 3.17 3.92 0.22", "O 150 (In3) 3.58 4.99 4.75 4.23 5.09 0.56", "In 16 (6 O) 3.58 82 84 84 88 0.88", "In 70 (5 O, was 6 O) 3.66 -181 201 199 215 0.96", "O 86 (In4) 3.68 -2.33 -0.99 -0.95 -1.04 0.92", "O 100 (In4, was In3) 3.82 4.06 3.02 2.68 3.28 0.41"]}, "run_times": ["r²SCAN ground state, with core levels and field gradients, in VASP, 2 runs (180 to 181 atoms): 365 to 911 s each on 16 vCPUs (AMD EPYC).", "LAK ground state, with core levels and field gradients, in VASP (181 atoms): 961 s on 16 vCPUs (AMD EPYC).", "HSE06 ground state, with core levels and field gradients, in VASP (181 atoms): 3,041 s on 16 vCPUs (AMD EPYC)."]}